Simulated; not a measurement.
{"formula": "Mn4GaAl3", "space_group": "Pmmm", "property": "surface energy and work function", "of": {"face": "(0 0 1)", "terminations": ["MnAl, with MnAl at 1.96 Å and MnAl at 3.92 Å beneath it as cut", "MnGa, with MnAl at 1.97 Å beneath it as cut"]}, "method": {"name": "r²SCAN on a slab", "program": "dft", "known_error": "In our r²SCAN tests on four faces of Fe and Ni, work functions were 0.25 to 1.0 eV too low, and Fe's mean surface energy matched measurement; other magnets' are untested."}, "notes": ["The slab was started in the crystal's magnetic order, and no other was tried at the face.", "The surface stress is rough: in our test on one face of a metal, it went from 0.8 to 1.9 N/m with the mesh and the thickness.", "The moments are sizes, for each element's outermost atoms, however deep those lie. Each is within a sphere whose radius is about 0.4 of its atom's shortest bond, so a change in that bond at the face changes the value by that alone.", "The cut breaks 14.1 Ga–Al (2.79 Å), 14.1 Mn–Al (2.68 Å), 14.1 Mn–Ga (2.66 Å) and 14.1 Mn–Mn (2.77 Å) bonds per nm², for the two new faces together.", "The slab's two sides differ, so its energy and stress are their means, and any pair of numbers is in the order of the terminations.", "The slab is bare and stoichiometric. A learned potential (PET-OMat) chose its cut and starting positions, from which r²SCAN relaxed it, with its middle held. A reconstruction may have been missed, and no other thickness was tried.", "The remaining notes are on the crystal's structure and ground state.", "r²SCAN can give a metal moments that are too large, or that the real one lacks, and can choose the wrong order.", "r²SCAN's large moments on Mn made several metals' volumes over 5% too large in our tests."], "caution": "The crystal's structure or ground state is in some doubt; see the notes after the results.", "values": {"mean_surface_energy_J_per_m2": 1.57, "work_function_eV": [4.56, 4.47], "mean_tensile_surface_stress_averaged_over_directions_N_per_m": 1.3, "outer_atoms_move_out_from_slab_middle_A": [{"Mn": 0.06, "Al": 0.03}, {"Mn": 0.14, "Ga": 0.02}], "moment_within_spheres_of_topmost_atoms_μB": [{"Mn": 3.8}, {"Mn": 3.95}], "their_moment_within_spheres_in_the_crystal_μB": [{"Mn": 3.24}, {"Mn": 3.31}]}, "structure": {"cell": {"a": 3.614, "b": 3.927, "c": 7.858}, "sites": [["Mn", "1a", 0, 0, 0], ["Mn", "1c", 0, 0, 0.5], ["Mn", "2r", 0, 0.5, 0.2491], ["Ga", "1f", 0.5, 0.5, 0], ["Al", "1h", 0.5, 0.5, 0.5], ["Al", "2s", 0.5, 0, 0.252]], "relaxed_in": "r²SCAN", "starting_structure": "a calculated one from the Alexandria database", "slab": {"atoms": 32, "thickness_A": 15.7, "surface_cell": {"a": 3.93, "b": 7.23, "gamma": 90.0}}}, "ground_state": {"method": "r²SCAN", "program": "dft", "energy_above_hull_meV_per_atom": 0, "magnetic_order": "antiferromagnetic"}, "notes_on_the_results": {"notes": ["The remaining notes are on the crystal's structure and ground state.", "Against the structure on which the magnetic orders were first compared, the lowest one's relaxation strains the crystal by up to 2.9%."]}, "run_times": {"this_property": ["The learned potential PET-OMat, first guess at the structure, which DFT may not use (16 atoms): 9 s on 4 vCPUs (AMD EPYC).", "The learned potential PET-OMat, screening and relaxations of candidate slabs, 3 runs (at most 96 atoms): from 25 s (1 face) to 1.9 min (12 faces) on 16 vCPUs (AMD EPYC), summing to 2.9 min.", "r²SCAN relaxation in a fixed cell, 3 runs (spin-polarised, cell with vacuum): from 57 s (48 atoms, 25 k-points, 5 steps) to 3.1 min (80 atoms, 16 k-points, 4 steps) on 16 vCPUs (Intel Xeon), summing to 5.6 min.", "r²SCAN single point, 6 runs (spin-polarised): from 33 s (16 atoms, 952 k-points) to 4.1 min (80 atoms, 36 k-points, cell with vacuum) on 16 vCPUs, summing to 11 min.", "Together these used 5.3 vCPU-hours.", "These runs were for 3 cuts of its faces together."]}}